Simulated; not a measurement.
{"formula": "LuY15O24", "space_group": "C2", "property": "electronic permittivity and Born charges", "method": {"name": "HSE06 perturbation theory, with the ions held, on the structure from r²SCAN", "program": "dft", "known_error": "In our tests of HSE06 on 19 crystals without moments, the electronic permittivity was typically 2% from the measured one, and at worst 35% too low."}, "notes": ["The indices and the reflectance, at normal incidence, hold well below the gap and above the vibrations, and the polarisability is by Clausius and Mossotti's relation. A single permittivity is a mean over directions, and the single index and the reflectance follow from the mean electronic permittivity. The principal indices are listed lowest first, and the birefringence is their spread.", "Tensors have x along a and y in the plane of a and b, and a Born tensor is that of the atom at its site's listed position, with a row for each direction of the field. An element's sites are numbered in the structure's order.", "The structure's stability wasn't tested in HSE06.", "The remaining notes are on the crystal's structure and ground state.", "The gap in r²SCAN is typically 20 to 30% too narrow, by our tests."], "values": {"electronic_permittivity": 3.55, "refractive_index": 1.89, "principal_refractive_indices": [1.885, 1.885, 1.886], "birefringence": 0.001, "reflectance_below_the_gap": 0.094, "electronic_polarisability_Å3_per_formula_unit": 65.3, "electronic_permittivity_tensor": [[3.55, 0, 0], [0, 3.55, 0], [0, 0, 3.55]], "born_charges_e": [{"site": "Lu", "mean": 3.5, "tensor": [[3.93, 0, -0.14], [0, 3.34, 0], [-0.19, 0, 3.22]]}, {"site": "Y1", "mean": 3.6, "tensor": [[3.3, 0, -0.18], [0, 3.47, 0], [-0.13, 0, 4.01]]}, {"site": "Y2", "mean": 3.6, "tensor": [[4.02, 0, -0.12], [0, 3.46, 0], [-0.17, 0, 3.31]]}, {"site": "Y3", "mean": 3.59, "tensor": [[3.32, 0, -0.19], [0, 3.45, 0], [-0.14, 0, 4.01]]}, {"site": "Y4", "mean": 3.73, "tensor": [[4.14, -0.03, -0.04], [0.04, 3.73, 0.62], [0, 0.62, 3.3]]}, {"site": "Y5", "mean": 3.72, "tensor": [[3.3, -0.6, 0.02], [-0.6, 3.72, -0.03], [-0.03, 0.04, 4.14]]}, {"site": "Y6", "mean": 3.59, "tensor": [[3.5, 0.22, -0.02], [0.25, 3.81, -0.27], [-0.03, -0.23, 3.47]]}, {"site": "Y7", "mean": 3.6, "tensor": [[3.49, -0.24, -0.03], [-0.27, 3.8, 0.26], [-0.03, 0.22, 3.5]]}, {"site": "Y8", "mean": 3.6, "tensor": [[3.63, 0.27, 0.19], [0.24, 3.51, 0.24], [0.19, 0.27, 3.65]]}, {"site": "Y9", "mean": 3.6, "tensor": [[3.64, 0.26, 0.18], [0.23, 3.51, 0.23], [0.18, 0.26, 3.63]]}, {"site": "O1", "mean": -2.4, "tensor": [[-2.34, 0.35, -0.03], [0.24, -2.64, 0.01], [0, -0.03, -2.21]]}, {"site": "O2", "mean": -2.42, "tensor": [[-2.26, 0.02, 0], [-0.01, -2.65, -0.24], [-0.03, -0.33, -2.34]]}, {"site": "O3", "mean": -2.42, "tensor": [[-2.26, -0.03, -0.01], [0.01, -2.66, 0.25], [-0.04, 0.33, -2.33]]}, {"site": "O4", "mean": -2.42, "tensor": [[-2.33, -0.33, -0.04], [-0.24, -2.65, -0.01], [-0.01, 0.02, -2.26]]}, {"site": "O5", "mean": -2.4, "tensor": [[-2.26, 0.1, -0.14], [0.13, -2.24, 0.2], [-0.18, 0.11, -2.7]]}, {"site": "O6", "mean": -2.42, "tensor": [[-2.29, -0.1, -0.15], [-0.14, -2.27, -0.22], [-0.19, -0.13, -2.68]]}, {"site": "O7", "mean": -2.42, "tensor": [[-2.68, 0.13, -0.19], [0.21, -2.28, 0.14], [-0.15, 0.1, -2.29]]}, {"site": "O8", "mean": -2.42, "tensor": [[-2.7, -0.13, -0.18], [-0.21, -2.27, -0.14], [-0.14, -0.1, -2.29]]}, {"site": "O9", "mean": -2.42, "tensor": [[-2.26, 0.08, 0.14], [0.12, -2.32, -0.17], [0.23, -0.16, -2.67]]}, {"site": "O10", "mean": -2.42, "tensor": [[-2.26, -0.08, 0.15], [-0.14, -2.32, 0.16], [0.23, 0.16, -2.68]]}, {"site": "O11", "mean": -2.42, "tensor": [[-2.67, -0.16, 0.24], [-0.17, -2.33, 0.14], [0.15, 0.09, -2.26]]}, {"site": "O12", "mean": -2.42, "tensor": [[-2.68, 0.17, 0.24], [0.17, -2.32, -0.14], [0.15, -0.09, -2.25]]}]}, "structure": {"cell": {"a": 14.973, "b": 10.594, "c": 10.593, "beta": 134.95}, "sites": [["Lu", "2a", 0, 0.0005, 0], ["Y", "2a", 0, 0.4996, 0], ["Y", "2b", 0, 0.4345, 0.5], ["Y", "2b", 0, 0.9348, 0.5], ["Y", "4c", 0.0001, 0.2166, 0.2495], ["Y", "4c", 0.0008, 0.7181, 0.25], ["Y", "4c", 0.2169, 0.9677, 0.9676], ["Y", "4c", 0.218, 0.467, 0.4684], ["Y", "4c", 0.2496, 0.2166, 0.2816], ["Y", "4c", 0.2494, 0.7179, 0.2168], ["O", "4c", 0.0964, 0.8492, 0.9893], ["O", "4c", 0.0985, 0.0874, 0.7078], ["O", "4c", 0.0985, 0.3469, 0.2077], ["O", "4c", 0.0985, 0.5874, 0.4892], ["O", "4c", 0.1284, 0.0741, 0.2777], ["O", "4c", 0.1302, 0.358, 0.7821], ["O", "4c", 0.1298, 0.5773, 0.9779], ["O", "4c", 0.1301, 0.858, 0.479], ["O", "4c", 0.139, 0.1182, 0.0201], ["O", "4c", 0.1407, 0.315, 0.5203], ["O", "4c", 0.1413, 0.6185, 0.2615], ["O", "4c", 0.1411, 0.8153, 0.7622]], "relaxed_in": "r²SCAN", "starting_structure": "a guess, made by putting other elements into another crystal's structure, and relaxing or resizing it with learned potentials"}, "ground_state": {"method": "r²SCAN", "program": "dft", "energy_above_hull_meV_per_atom": 1, "magnetic_order": "none"}, "run_times": {"this_property": ["HSE06 single point (40 atoms, 4 k-points): 49 s on 16 vCPUs (Intel Xeon).", "HSE06 DFPT permittivity and Born charges with their ground state (40 atoms, 4 k-points, further k-points of its own for the field's response): 3.5 min on 16 vCPUs (Intel Xeon).", "Together these used 69 vCPU-minutes."]}}